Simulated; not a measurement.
{"formula": "CaSc2O4", "space_group": "Pnma", "property": "electric field gradients and quadrupole couplings", "method": {"name": "r²SCAN", "program": "dft", "known_error": "In our tests on 74 crystals, 83 quadrupole couplings of various elements lay typically 10% from the measured ones, and within 25% four times in five, though small ones can be far off."}, "notes": ["The gradients are for atoms at rest. Vzz is the tensor's principal value of largest size. A coupling is the size of eQVzz/h, for the isotope's tabulated quadrupole moment Q (Stone, IAEA, INDC(NDS)-0833, 2021). A site's number counts its element's sites in the structure's order.", "The remaining notes are on the crystal's structure and ground state.", "The gap in r²SCAN is typically 20 to 30% too narrow, by our tests."], "caution": "Some of these results are doubtful; see the notes after them.", "structure": {"cell": {"a": 9.44, "b": 3.137, "c": 11.095}, "sites": [["Ca", "4c", 0.2443, 0.25, 0.1527], ["Sc", "4c", 0.0701, 0.25, 0.3876], ["Sc", "4c", 0.0802, 0.25, 0.893], ["O", "4c", 0.08, 0.25, 0.5756], ["O", "4c", 0.2923, 0.25, 0.828], ["O", "4c", 0.3765, 0.25, 0.524], ["O", "4c", 0.478, 0.25, 0.284]], "relaxed_in": "r²SCAN", "starting_structure": "a measured one from the Crystallography Open Database"}, "values": {"sites": {"Ca": {"Vzz_1e21_V_per_m2": 0.7, "asymmetry": 1.0, "isotope": "43Ca", "quadrupole_coupling_size_MHz": 0.688, "highest_NQR_line_MHz": 0.132}, "Sc1": {"Vzz_1e21_V_per_m2": 2.64, "asymmetry": 0.9, "Vzz_axis": "at 56° to its shortest bond (to O)", "isotope": "45Sc", "quadrupole_coupling_size_MHz": 14.1, "highest_NQR_line_MHz": 2.75}, "Sc2": {"Vzz_1e21_V_per_m2": -1.62, "asymmetry": 0.6, "Vzz_axis": "along b", "isotope": "45Sc", "quadrupole_coupling_size_MHz": 8.6, "highest_NQR_line_MHz": 1.77}, "O1": {"Vzz_1e21_V_per_m2": -1.75, "asymmetry": 0.69, "isotope": "17O", "quadrupole_coupling_size_MHz": 1.09, "highest_NQR_line_MHz": 0.303}, "O2": {"Vzz_1e21_V_per_m2": -1.47, "asymmetry": 0.58, "isotope": "17O", "quadrupole_coupling_size_MHz": 0.909, "highest_NQR_line_MHz": 0.258}, "O3": {"Vzz_1e21_V_per_m2": -0.97, "asymmetry": 0.44, "isotope": "17O", "quadrupole_coupling_size_MHz": 0.603, "highest_NQR_line_MHz": 0.175}, "O4": {"Vzz_1e21_V_per_m2": -1.71, "asymmetry": 0.85, "isotope": "17O", "quadrupole_coupling_size_MHz": 1.06, "highest_NQR_line_MHz": 0.288}}}, "ground_state": {"method": "r²SCAN", "program": "dft", "energy_above_hull_meV_per_atom": 0, "magnetic_order": "none"}, "notes_on_the_results": {"notes": ["Where the asymmetry is near 1, Vzz's sign and axis say little."]}, "run_times": {"this_property": ["r²SCAN single point with electric field gradients (28 atoms, 120 k-points): 16 s on 16 vCPUs (Intel Xeon)."]}}